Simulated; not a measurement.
{"formula": "SrAuScSe3", "space_group": "P2_1/m", "property": "electric field gradients and quadrupole couplings", "method": {"name": "r²SCAN", "program": "dft", "known_error": "These runs use's own PAW data, which differ from the ground state's."}, "notes": ["The gradients are for atoms at rest. Vzz is the tensor's principal value of largest size. A coupling is the size of eQVzz/h, for the isotope's tabulated quadrupole moment Q (Stone, IAEA, INDC(NDS)-0833, 2021). A site's number counts its element's sites in the structure's order.", "Spin–orbit coupling is left out, which can move the gradients at and beside Au. In our tests it moved some heavy elements' by next to nothing, and Bi's in Bi₂Se₃ by over half."], "caution": "Some of these results are doubtful; see the notes after them.", "values": {"sites": {"Sr": {"Vzz_1e21_V_per_m2": 2.63, "asymmetry": 0.27, "isotope": "87Sr", "quadrupole_coupling_size_MHz": 19.4, "highest_NQR_line_MHz": 3.21}, "Au": {"Vzz_1e21_V_per_m2": 17.3, "asymmetry": 0.08, "Vzz_axis": "at 68° to its shortest bond (to Se)", "isotope": "197Au", "quadrupole_coupling_size_MHz": 228, "highest_NQR_line_MHz": 114}, "Sc": {"Vzz_1e21_V_per_m2": -1.29, "asymmetry": 0.73, "isotope": "45Sc", "quadrupole_coupling_size_MHz": 6.85, "highest_NQR_line_MHz": 1.39}, "Se1": {"Vzz_1e21_V_per_m2": 15.4, "asymmetry": 0.25}, "Se2": {"Vzz_1e21_V_per_m2": -2.91, "asymmetry": 0.83}, "Se3": {"Vzz_1e21_V_per_m2": -18.6, "asymmetry": 0.99}}}, "structure": {"cell": {"a": 8.034, "b": 4.033, "c": 9.32, "beta": 105.9}, "sites": [["Sr", "2e", 0.2157, 0.25, 0.2563], ["Au", "2e", 0.1138, 0.25, 0.5823], ["Sc", "2e", 0.6787, 0.25, 0.166], ["Se", "2e", 0.0946, 0.25, 0.8595], ["Se", "2e", 0.5617, 0.25, 0.8623], ["Se", "2e", 0.6982, 0.25, 0.4644]], "relaxed_in": "r²SCAN", "starting_structure": "a calculated one from the Open Quantum Materials Database"}, "ground_state": {"method": "r²SCAN", "program": "dft", "energy_above_hull_meV_per_atom": 66, "magnetic_order": "none"}, "notes_on_the_results": {"notes": ["By Löwdin's projections in the DFT code, Au's d orbitals hold 9.73 electrons, and dxy + dx²−y² − (dxz + dyz)/2 − dz² is −0.02, with z along the axis of Vzz. These counts move charge from anions to cations, so they compare only between sites with like neighbours, and to about 0.03 electron. A positive imbalance makes Vzz more positive, but uneven p orbitals, which aren't counted, often outweigh it.", "The gradient at Au is less sure than the known error says. Those of linear gold(I) were 11 to 38% too small, and those of square-planar gold(III) up to 1.9 mm/s off, most of all where the measured one is near zero.", "Where the asymmetry is near 1, Vzz's sign and axis say little.", "The remaining notes are on the crystal's structure and ground state.", "In r²SCAN, a gap as narrow as this crystal's is often half the real one, or less."]}, "run_times": {"this_property": ["r²SCAN single point with electric field gradients (12 atoms, 660 k-points): 46 s on 16 vCPUs (Intel Xeon).", "r²SCAN single point with electric field gradients on a coarser k-mesh as a check (12 atoms, 288 k-points): 97 s on 4 vCPUs (Intel Xeon).", "r²SCAN single point (12 atoms, 288 k-points): 23 s on 16 vCPUs (AMD EPYC).", "Together these used 25 vCPU-minutes."]}}